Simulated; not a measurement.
{"formula": "Sm2ReO5", "space_group": "P4/n", "property": "relaxed structure and formation energy", "method": {"name": "r²SCAN", "program": "our DFT code", "known_error": "On compounds of trivalent lanthanides with 4f in the core in our tests, it missed measured volumes by 1.5% and five formation enthalpies by 0.1 eV per atom on average. Its competing phases and elements may have used one too. Put on one zero, their energies agreed within 0.13 meV per atom in nine of ten, but about one magnetic run in fifty ended in another state."}, "notes": ["A learned potential took the relaxation's first steps, and DFT finished it. No distortion of lower symmetry was looked for, except any that an order of spins or orbitals brings, so the crystal may be unstable against one.", "The values with spin–orbit coupling rest on a further run, with no atom moved. All the others leave it out. In our tests on six compounds, our DFT code and VASP differed by 0.01 eV per atom on average in the coupling's effect on the formation energy.", "The hull is built from a list of measured and predicted phases of these elements, in the same method. Most of those were relaxed by a learned potential and then loosely by DFT, which in a few left the potential's cell as it was.", "A label such as Re1 counts that element's sites, in the structure's order.", "The formation energy is relative to rhombohedral Sm, hcp Re and O₂ molecules.", "Sm is calculated as trivalent, with its 4f electrons held in the core, so their moment and levels are left out. Its PAW file is pslibrary's, regenerated with an added f projector that was set by agreement with VASP.", "Holding 4f in the core leaves false steps in formation energy from one lanthanide to the next. In our tests against measurement, and relative to La₂O₃, the sesquioxides in plain r²SCAN are bound too weakly by 0.4 eV for each Pr, 0.25 for Nd and 0.1 for Sm, and too strongly by up to 0.1 for Tb to Er and 0.2 for Tm. Gd's and Lu's, with 4f in the valence, are 0.15 and 0.2 too weak on that scale. The steps are smaller in alloys. The energy above the hull mostly cancels these steps. A frozen 4f shell overstates the lanthanides' contraction. In our r²SCAN tests against measured cells, insulators' volumes were typically 2% too large with Pr or Nd and 1 to 2% too small with Dy to Tm, against 0.5% too large with Y, La or Lu. Sm's empty 4f level may really lie below the conduction band, and narrow the gap.", "The gap in r²SCAN is typically 20 to 30% too narrow, by our tests.", "With spin–orbit coupling a gap in r²SCAN is usually too narrow, so it needn't be nearer the real one than the gap without.", "Its values with spin–orbit coupling are our DFT code's without it, plus the changes that VASP finds in r²SCAN, since our DFT code can't add it with our PAW files that hold 4f electrons in the core."], "values": {"formation_energy_eV_per_atom": -3.054, "energy_above_hull_meV_per_atom": 0, "band_gap_eV": 1.13, "gap_is_direct": true, "least_direct_gap_eV": 1.13, "density_g_per_cm3": 8.77, "volume_Å3_per_atom": 13.41, "magnetic_order_without_4f_moments": "none", "formation_energy_with_spin_orbit_eV_per_atom": -3.034, "band_gap_with_spin_orbit_eV": 1.0, "least_direct_gap_with_spin_orbit_eV": 1.0, "dimensions_of_bonding": 3, "is_polar": false, "nearest_neighbours_Å": {"Re–O": 1.92, "Sm–O": 2.29}, "neighbours": {"Sm": "8 O at 2.29 to 2.64 Å", "Re1 and Re2": "4 O at 1.92 Å and 1 Re at 2.23 Å [ReO₄, all to one side, with angles of 88, 89, 159 and 162°]", "O1 and O2": "4 Sm at 2.29 to 2.30 Å", "O3 and O4": "1 Re at 1.92 Å and 3 Sm at 2.44 to 2.64 Å"}, "shortest_distances_of_other_pairs_Å": {"Sm–Re": 3.4, "Sm–Sm": 3.57}, "lowest_mixture_of_other_formulas": [{"formula": "Sm5Re2O12", "space_group": "C2/m", "share_of_atoms": 0.679, "formation_energy_eV_per_atom": -3.115, "structure_is_by_analogy": true}, {"formula": "Sm4Re2O11", "space_group": "P4_2/n", "share_of_atoms": 0.304, "formation_energy_eV_per_atom": -3.005, "structure_is_by_analogy": true}, {"formula": "Re", "share_of_atoms": 0.018}], "energy_above_that_mixture_meV_per_atom": -27}, "structure": {"origin_choice": 2, "cell": {"a": 8.633, "c": 5.76}, "sites": [["Sm", "8g", 0.0996, 0.6078, 0.2495], ["Re", "2c", 0.25, 0.25, 0.1537], ["Re", "2c", 0.25, 0.25, 0.5411], ["O", "2a", 0.25, 0.75, 0], ["O", "2b", 0.25, 0.75, 0.5], ["O", "8g", 0.0504, 0.3411, 0.1005], ["O", "8g", 0.0507, 0.1605, 0.6029]], "relaxed_in": "r²SCAN", "before_relaxation": {"source": "a calculated one from the Materials Project", "space_group": "P4/n", "origin_choice": 2, "cell": {"a": 8.649, "c": 5.761}, "sites": [["Sm", "8g", 0.1, 0.6077, 0.2493], ["Re", "2c", 0.25, 0.25, 0.1528], ["Re", "2c", 0.25, 0.25, 0.5428], ["O", "2a", 0.25, 0.75, 0], ["O", "2b", 0.25, 0.75, 0.5], ["O", "8g", 0.0494, 0.3409, 0.1001], ["O", "8g", 0.0497, 0.1605, 0.6044]]}}, "notes_on_the_results": {"notes": ["Through its 8 O, Sm shares edges with 7 Sm and 2 Re, and corners with 4 Sm and 2 Re. Through its 4 O, each Re shares edges with 4 Sm, and corners with 4 Sm.", "Another structure of this formula, one built by analogy with a form of La₂ReO₅, in space group I4/m, lies 6 meV per atom above the crystal.", "The relaxed crystal is itself among the listed phases, one from the Materials Project, and the Materials Project or the COD lists a sample in its space group.", "No lower state came from starting with parallel or opposed spins.", "The band gap is direct, at Z.", "In VASP's r²SCAN, the gap with spin–orbit coupling is 0.99 eV, against 1.13 eV without it. Its band edges weren't searched for again with spin–orbit coupling, so its gap with that may be too wide."]}, "run_times": {"relaxation_and_ground_state": ["The learned potential PET-OMat, first guess at the structure, which DFT may not use (32 atoms): 9 s on 4 vCPUs (Intel Xeon).", "Our DFT code, r²SCAN single point, 3 runs (32 atoms): from 10 s (16 k-points, light settings) to 32 s (24 k-points, spin-polarised) on 4 vCPUs (AMD EPYC), summing to 65 s.", "Our DFT code, r²SCAN single point (32 atoms, 90 k-points): 15 s on 16 vCPUs (AMD EPYC).", "Our DFT code, r²SCAN relaxation (32 atoms, 24 k-points, 6 steps): 12 s on 16 vCPUs (AMD EPYC).", "Our DFT code, r²SCAN single point with band energies (32 atoms, 24 k-points, bands at 28 k-points): 14 s on 16 vCPUs (AMD EPYC).", "Our DFT code, r²SCAN single point with band energies (32 atoms, 24 k-points, bands at 7 k-points): 23 s on 4 vCPUs (AMD EPYC)."]}}